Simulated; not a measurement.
{"formula": "FePS3", "space_group": "C2/m", "property": "the phonon spectrum, its stability, and the vibrational entropy and zero-point energy", "method": {"name": "harmonic phonons, starting from the crystal as relaxed in r²SCAN+rVV10", "program": "dft", "settings": {"functional": "PBEsol"}, "run_in": "PBEsol", "as_run": ["The crystal was first relaxed again in that method, from 19.32 to 18.83 Å³ per atom. There it has lost its gap, so these are the phonons of another electronic state. Its largest moment there is 3.14 μB, where r²SCAN+rVV10 gave 3.43. That method has no dispersion forces, so the low modes that move whole layers, chains or molecules are unsure."], "by_quantity": ["highest phonon at Γ without LO–TO splitting: PBEsol, harmonic, on the crystal relaxed again in that"], "in_general": "Force constants come from frozen waves, after relaxing the crystal again if the functional is another, and the LO–TO splitting from Born charges. Anharmonicity is left out, so a structure that heat keeps stable can have imaginary modes. Soft modes depend strongly on the cell, and therefore on the functional. Nine in ten simple crystals' entropies lie within 6% of measured ones (76 tests; CRC Handbook; Robie and Hemingway, 1995). The DFT code gives the forces and Born charges. Our own scripts find the force constants and frequencies at the calculated wavevectors. phonopy interpolates between them, and the scripts sum over its modes."}, "notes": ["Dispersion: every mode's frequency in cm⁻¹ along three lines from Γ, in the reciprocal axes of the conventional cell, up to the wave that doubles the primitive cell. A point with * is interpolated."], "caution": "Some of these results are doubtful; see the notes after them.", "structure": {"cell": {"a": 5.864, "b": 10.304, "c": 6.692, "beta": 107.13}, "sites": [["Fe", "4g", 0, 0.1762, 0], ["P", "4i", 0.4473, 0, 0.8291], ["S", "4i", 0.2381, 0, 0.2394], ["S", "8j", 0.2467, 0.3336, 0.2481]], "relaxed_in": "r²SCAN+rVV10", "starting_structure": "a measured one from the Crystallography Open Database"}, "values": {"has_no_imaginary_phonon_by_PBEsol": false, "lowest_optical_phonon_at_Γ_(negative_if_imaginary)_by_PBEsol_in_cm⁻¹": -42, "highest_phonon_at_Γ_without_the_LO_shift_by_PBEsol_in_cm⁻¹": 555, "lowest_phonon_among_the_waves_that_double_the_cell_(negative_if_imaginary)_by_PBEsol_in_cm⁻¹": -58, "most_imaginary_phonon_(negative_or_0_if_there_is_none)_by_PBEsol_in_cm⁻¹": -58, "top_of_the_phonon_spectrum_by_PBEsol_in_cm⁻¹": 567, "mean_phonon_frequency_by_PBEsol_in_cm⁻¹": null, "ratio_of_the_lowest_phonon_gap's_upper_edge_to_its_lower_(1_if_there_is_no_gap)_by_PBEsol": null, "zero-point_energy_by_PBEsol_in_meV_per_atom": null, "vibrational_entropy_at_298_K_by_PBEsol_in_J/(K·mol_of_atoms)": null, "harmonic_heat_capacity_at_298_K_by_PBEsol_in_J/(K·mol_of_atoms)": null}, "notes_on_the_results": {"notes": ["Harmonic phonons with PBEsol, by frozen waves at 6 distinct wavevectors, interpolated by phonopy from a superlattice that is at least 11 Å across. The crystal was first relaxed again in that method, from 19.32 to 18.83 Å³ per atom. There it has lost its gap, so these are the phonons of another electronic state. Its largest moment there is 3.14 μB, where r²SCAN+rVV10 gave 3.43. That method has no dispersion forces, so the low modes that move whole layers, chains or molecules are unsure. The electrons are smeared by 0.15 eV, which weakens any anomaly that comes from the Fermi surface. The imaginary modes weren't calculated again with more k-points, although too few can make one where the bands are steep.", "Structure in PBEsol: {\"group\": \"C2/m\", \"cell\": {\"a\": 5.744, \"b\": 10.203, \"c\": 6.709, \"beta\": 106.69}, \"sites\": [[\"Fe\", \"4g\", 0, 0.1767, 0], [\"P\", \"4i\", 0.4463, 0, 0.83], [\"S\", \"4i\", 0.2282, 0, 0.2339], [\"S\", \"8j\", 0.2512, 0.3309, 0.2413]]} Neighbours: Fe has 6 S (2 at 2.42, 2 at 2.45 and 2 at 2.50 Å) [FeS₆ octahedron, angles 82 to 99°]. P has 3 S (1 at 2.03 and 2 at 2.04 Å) and 1 P at 2.19 Å. S1 has 1 P at 2.03 Å and 2 Fe at 2.50 Å. S2 has 1 P at 2.04 Å and 2 Fe at 2.42 and 2.45 Å. The shortest Fe–Fe distance is 3.24 Å.", "Stability: there are imaginary modes at 4 of the 6 wavevectors that were calculated. The lowest mode is 58i cm⁻¹ at the zone-boundary point q = (1, 0, 0) ≡ (0, 1, 0). It has 76% of its kinetic energy on Fe and 17% on S, and moves the atoms mostly along a. Fe moves furthest. So the crystal would distort at 0 K in this electronic state, which doesn't show that it would in its own. Here q is in the reciprocal axes of the conventional cell. After ≡ comes the shortest equivalent wavevector.", "At Γ the optical modes are at 42i, 104, 114, 125, 152, 154, 160, 165, 174, 200, 211, 212, 221, 226, 227, 230, 243, 250, 252, 267, 357, 417, 535, 537, 550, 551 and 555 cm⁻¹. The whole spectrum's top is 567 cm⁻¹.", "On the zone's boundary, where a wave doubles the cell, the lowest mode at each point is 58i cm⁻¹ at q = (1, 0, 0) ≡ (0, 1, 0), 57i cm⁻¹ at q = (1, 0, 1/2) ≡ (0, 1, 1/2), 43i cm⁻¹ at q = (0, 0, 1/2), 74 cm⁻¹ at q = (1/2, 1/2, 1/2) and 75 cm⁻¹ at q = (1/2, 1/2, 0).", "The following don't count as values, since they need every mode to be real. With every imaginary mode, which is 1.1% of all, taken as a real one of the same size, the sums over the zone give a mean frequency of 249 cm⁻¹, a zero-point energy of 46.3 meV per atom, and at 298 K an entropy of 27.2 and a heat capacity of 21.6 J/(K·mol of atoms). The lowest gap in the spectrum runs from 267 to 354 cm⁻¹.", "Along (ζ, 0, 0), ζ = 0: 42i, 0 (×3), 104, 114, 125, 152, 154, 160, 165, 174, 200, 211, 212, 221, 226, 227, 230, 243, 250, 252, 267, 357, 417, 535, 537, 550, 551, 555; ζ = 1/2*: 74, 84, 94, 102, 114, 117, 128, 146, 150, 154, 161, 187, 192, 209, 215, 216, 219, 223, 237, 244, 249, 250, 253, 357, 426, 537, 543, 546, 557, 564; ζ = 1: 58i, 66, 92, 102, 111, 122, 130, 149, 152, 159, 162, 183, 198, 210, 210, 214, 222, 227, 227, 234, 234, 259, 260, 356, 422, 538, 538, 558, 559, 564.", "Along (0, ζ, 0), ζ = 0: as above; ζ = 1/2*: 53i, 31, 72, 90, 103, 111, 130, 148, 157, 161, 166, 179, 199, 206, 207, 216, 224, 225, 226, 238, 246, 258, 264, 357, 420, 537, 537, 554, 555, 560; ζ = 1: 58i, 66, 92, 102, 111, 122, 130, 149, 152, 159, 162, 183, 198, 210, 210, 214, 222, 227, 227, 234, 234, 259, 260, 356, 422, 538, 538, 558, 559, 564.", "Along (0, 0, ζ), ζ = 0: as above; ζ = 1/4*: 43i, 15, 15, 26, 104, 115, 125, 151, 153, 160, 167, 175, 201, 209, 211, 220, 226, 227, 230, 244, 252, 252, 266, 357, 418, 536, 537, 549, 550, 555; ζ = 1/2: 43i, 21, 21, 37, 105, 115, 126, 150, 153, 160, 168, 176, 201, 208, 211, 220, 225, 229, 229, 246, 253 (×2), 266, 357, 418, 537, 538, 549, 549, 555."], "on_the_method": {"caveats": ["Harmonic phonons with PBEsol, by frozen waves at 6 distinct wavevectors, interpolated by phonopy from a superlattice that is at least 11 Å across. The crystal was first relaxed again in that method, from 19.32 to 18.83 Å³ per atom. There it has lost its gap, so these are the phonons of another electronic state. Its largest moment there is 3.14 μB, where r²SCAN+rVV10 gave 3.43. That method has no dispersion forces, so the low modes that move whole layers, chains or molecules are unsure.", "The imaginary modes weren't calculated again with more k-points, although too few can make one where the bands are steep.", "Stability: there are imaginary modes at 4 of the 6 wavevectors that were calculated.", "The following don't count as values, since they need every mode to be real. With every imaginary mode, which is 1.1% of all, taken as a real one of the same size, the sums over the zone give a mean frequency of 249 cm⁻¹, a zero-point energy of 46.3 meV per atom, and at 298 K an entropy of 27.2 and a heat capacity of 21.6 J/(K·mol of atoms)."]}}, "run_times": {"this_calculation": ["PBEsol single point (20 atoms, 24 k-points, spin-polarised): 15 s on 4 vCPUs (AMD EPYC).", "PBEsol single point, 77 runs (spin-polarised): from 98 s (20 atoms, 252 k-points) to 50 min (40 atoms, 126 k-points) on 16 vCPUs, summing to 18 h.", "PBEsol relaxation, 2 runs (20 atoms, spin-polarised): 72 s (240 k-points, 2 steps) and 3.2 min (96 k-points, 11 steps) on 16 vCPUs (AMD EPYC).", "phonopy, phonon spectrum and thermal properties from given force constants (10 atoms): 2 s on 4 vCPUs (Intel Xeon).", "phonopy, phonon dispersion from given force constants (10 atoms): 2 s on 4 vCPUs (Intel Xeon).", "Together these used 287 vCPU-hours."]}}